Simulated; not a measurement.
{"formula": "HfTaC2", "space_group": "P4/mmm", "property": "surface energy and work function", "of": {"face": "(0 0 1)", "terminations": ["TaC, with HfC at 2.27 Å beneath it as cut", "HfC, with TaC at 2.27 Å beneath it as cut"]}, "method": {"name": "r²SCAN on a slab", "program": "dft", "known_error": "In our r²SCAN tests, work functions were 0.2 eV too low on average and up to 0.7 (37 faces of 16 crystals), and five elements' mean surface energies within 21% of measurement; compounds' are untested."}, "notes": ["The surface stress is rough: in our test on one face of a metal, it went from 0.8 to 1.9 N/m with the mesh and the thickness.", "The cut breaks 38.7 Hf–Ta (3.21 Å), 9.7 Hf–C (2.26 Å) and 9.7 Ta–C (2.26 Å) bonds per nm², for the two new faces together.", "The slab's two sides differ, so its energy and stress are their means, and any pair of numbers is in the order of the terminations.", "The slab is bare and stoichiometric. A learned potential (PET-OMat) chose its cut and starting positions, from which r²SCAN relaxed it, with its middle held. A reconstruction may have been missed, and no other thickness was tried.", "The values leave out spin–orbit coupling."], "values": {"mean_surface_energy_J_per_m2": 1.85, "work_function_eV": [3.56, 3.21], "mean_tensile_surface_stress_averaged_over_directions_N_per_m": 3.5, "outer_atoms_move_out_from_slab_middle_A": [{"Ta": -0.15, "C": 0.04}, {"Hf": -0.07, "C": -0.03}]}, "structure": {"cell": {"a": 3.216, "c": 4.529}, "sites": [["Hf", "1a", 0, 0, 0], ["Ta", "1d", 0.5, 0.5, 0.5], ["C", "1b", 0, 0, 0.5], ["C", "1c", 0.5, 0.5, 0]], "relaxed_in": "r²SCAN", "starting_structure": "a calculated one from the Open Quantum Materials Database", "slab": {"atoms": 12, "thickness_A": 13.6, "surface_cell": {"a": 3.22, "b": 3.22, "gamma": 90.0}}}, "ground_state": {"method": "r²SCAN", "program": "dft", "energy_above_hull_meV_per_atom": 27, "magnetic_order": "none"}, "notes_on_the_results": {"notes": ["The remaining notes are on the crystal's structure and ground state.", "The crystal lies 27 meV per atom above another structure of this formula, one from the Materials Project in space group R-3m."]}, "run_times": {"this_property": ["The learned potential PET-OMat, first guess at the structure, which DFT may not use (4 atoms): 7 s on 4 vCPUs (Intel Xeon).", "The learned potential PET-OMat, screening and relaxations of candidate slabs, 3 runs (at most 112 atoms): from 23 s (1 face) to 76 s (13 faces) on 16 vCPUs (Intel Xeon), summing to 2.1 min.", "r²SCAN relaxation in a fixed cell, 4 runs (cell with vacuum): from 13 s (12 atoms, 144 k-points, 5 steps) to 41 s (40 atoms, 48 k-points, 5 steps) on 16 vCPUs (AMD EPYC), summing to 1.9 min.", "r²SCAN single point, 4 runs: from 12 s (8 atoms, 2,268 k-points) to 45 s (40 atoms, 108 k-points, cell with vacuum) on 16 vCPUs (AMD EPYC), summing to 2.2 min.", "r²SCAN single point, 3 runs: from 14 s (4 atoms, 4,335 k-points) to 38 s (4 atoms, 4,176 k-points) on 4 vCPUs (AMD EPYC), summing to 83 s.", "Together these used 1.8 vCPU-hours.", "These runs were for 4 cuts of its faces together."]}}